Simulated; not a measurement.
{"formula": "C6H15Cl3N3P3", "space_group": "P-1", "property": "orbital make-up of the electronic states", "method": {"name": "r²SCAN+rVV10, with Löwdin's projections of the states", "program": "our DFT code", "known_error": "In our tests on 61 crystals, our DFT code and VASP agreed within 0.05 eV on a centre and 1 point on a share nine times in ten, but another choice of orbitals often changes a share by 10 to 60% of itself, and typically moves a centre by 0.1 eV, or by 0.3 for an early metal's d and 0.7 for a metal's p."}, "notes": ["Our DFT code projects the states on free atoms' orbitals, made orthogonal by Löwdin's method, and our own script averages over energy, so counts and shares are approximate.", "A shell's centre is the mean energy of the middle 80% of its filled states, over all its element's atoms, and its marks are the means around their 10% and 90% points. Its count includes its share of the bonds, so a formally empty shell has one too.", "Energies are from the valence-band top, and states are counted down to −12 eV. A shell may have gaps between its marks, so its centre is a mean and needn't be a level. Weight in a distant band can pull a mark far out, and the centre too.", "The shares of the highest filled and the lowest empty state are means over any states that are degenerate with them. Those within 0.3 eV can differ, since a flatter band nearby can outweigh that state.", "The rest of the states lies in shells that aren't named, such as most elements' outer s, or in no orbital, as between the atoms.", "The remaining notes are on the crystal's structure and ground state.", "In a crystal of molecules, the gap in r²SCAN+rVV10 was typically 35 to 45% narrower than by G₀W₀ in our tests."], "caution": "Some of these results are doubtful; see the notes after them.", "values": {"filled_shells": {"C 2p": {"electrons_per_atom": 3.1, "centre_eV": -4.89, "lower_mark_eV": -8.1, "upper_mark_eV": -2.9}, "H 1s": {"electrons_per_atom": 0.7, "centre_eV": -5.17, "lower_mark_eV": -10.4, "upper_mark_eV": -2.9}, "P 3p": {"electrons_per_atom": 2.1, "centre_eV": -3.75, "lower_mark_eV": -8.4, "upper_mark_eV": -0.4}, "N 2p": {"electrons_per_atom": 4.0, "centre_eV": -5.23, "lower_mark_eV": -11.0, "upper_mark_eV": -0.9}, "Cl 3p": {"electrons_per_atom": 5.4, "centre_eV": -2.5, "lower_mark_eV": -5.4, "upper_mark_eV": -0.9}}, "shares_within_0.3_eV_of_the_valence_band_top_percent": {"P 3p": 36, "Cl 3p": 29, "N 2p": 15, "C 2p": 2, "H 1s": 1, "the rest": 16}, "shares_within_0.3_eV_of_the_conduction_band_bottom_percent": {"P 3p": 56, "Cl 3p": 20, "N 2p": 7, "C 2p": 1, "H 1s": 1, "the rest": 15}, "shares_of_the_highest_filled_state_percent": {"P 3p": 36, "Cl 3p": 31, "N 2p": 14, "C 2p": 2, "the rest": 17}, "shares_of_the_lowest_empty_state_percent": {"P 3p": 56, "Cl 3p": 19, "N 2p": 7, "C 2p": 2, "H 1s": 1, "the rest": 15}}, "structure": {"cell": {"a": 5.517, "b": 10.19, "c": 12.242, "alpha": 89, "beta": 81.53, "gamma": 79.09}, "sites": [["C", "2i", 0.0057, 0.1248, 0.3292], ["C", "2i", 0.2327, 0.015, 0.3322], ["C", "2i", 0.2672, 0.5018, 0.3607], ["C", "2i", 0.3218, 0.7299, 0.9746], ["C", "2i", 0.428, 0.2424, 0.0792], ["C", "2i", 0.4684, 0.5726, 0.6372], ["H", "2i", 0.0181, 0.8454, 0.7553], ["H", "2i", 0.0294, 0.2122, 0.3739], ["H", "2i", 0.1649, 0.9066, 0.6316], ["H", "2i", 0.1517, 0.4388, 0.3293], ["H", "2i", 0.1669, 0.7986, 0.9458], ["H", "2i", 0.1763, 0.5323, 0.4443], ["H", "2i", 0.2619, 0.9925, 0.4175], ["H", "2i", 0.301, 0.629, 0.9538], ["H", "2i", 0.2755, 0.3135, 0.0518], ["H", "2i", 0.3566, 0.506, 0.6088], ["H", "2i", 0.4024, 0.0455, 0.2907], ["H", "2i", 0.3791, 0.6091, 0.7194], ["H", "2i", 0.4143, 0.2515, 0.1689], ["H", "2i", 0.4067, 0.1415, 0.06], ["H", "2i", 0.4698, 0.6575, 0.5816], ["P", "2i", 0.1789, 0.7647, 0.3719], ["P", "2i", 0.2017, 0.9001, 0.1428], ["P", "2i", 0.2755, 0.5912, 0.1569], ["N", "2i", 0.2136, 0.8865, 0.2801], ["N", "2i", 0.2568, 0.6253, 0.2929], ["N", "2i", 0.2893, 0.7401, 0.0979], ["Cl", "2i", 0.1038, 0.4311, 0.8522], ["Cl", "2i", 0.1926, 0.0675, 0.8647], ["Cl", "2i", 0.2279, 0.2172, 0.5895]], "relaxed_in": "r²SCAN+rVV10", "starting_structure": "a measured one from the Crystallography Open Database"}, "ground_state": {"method": "r²SCAN+rVV10", "program": "our DFT code", "energy_above_hull_meV_per_atom": 174, "magnetic_order": "none"}, "notes_on_the_results": {"notes": ["What a shell has below the lowest energy that is counted, as in the 2s bands of N, O and F, is left out, so its count can be short. That limit may run through a band here, so the marks and centres of H 1s and N 2p may depend on it.", "The remaining notes are on the crystal's structure and ground state.", "Its volume ends 6% smaller than in the measured structure from which it began. The calculation leaves out thermal and zero-point expansion."]}, "run_times": {"this_property": ["Our DFT code, r²SCAN+rVV10 single point with density of states (60 atoms, 45 k-points, 330-point k-mesh for the density of states): 1.9 min on 16 vCPUs (AMD EPYC)."]}}